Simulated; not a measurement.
{"formula": "LiAg2PS4", "space_group": "I-42m", "property": "point defect", "of": {"defect": "S vacancy"}, "method": {"name": "DD-RSH-CAM supercell at one k-point, with the atoms held where r²SCAN left them after a search in PBEsol, and corrected for its size", "program": "VASP 6.6.1, with our DFT code for the band gap and the permittivities, and pydefect 0.10.1 for the correction", "known_error": "Seven anion vacancies' levels were 0.2 eV from measured ones on average."}, "notes": ["Charges from +2 to 0 were calculated, in a supercell of 48 atoms whose images lie 10.4 Å apart. There, at one mean-value k-point, away from Γ, VASP relaxed seven defect structures with PBEsol, and then, with r²SCAN, the best at each charge that the defect held. A relaxation stops, often at its first step in the second functional, once it is predicted to gain under 4 meV more in the first or 8 meV in the second, and that gain is counted. One that runs out of steps may have up to 50 meV left. The size correction (after Kumagai and Oba) uses a static permittivity of 8.2 to 8.6 by axis.", "The remaining notes are on the crystal's structure and ground state.", "r²SCAN puts Cu's and Ag's filled d levels too high, so such a compound's gap is typically 0.6 to 1.1 eV too narrow, and can close."], "caution": "Some of these results are doubtful; see the notes after them.", "structure": {"cell": {"a": 5.605, "c": 10.832}, "sites": [["Li", "2a", 0, 0, 0], ["Ag", "4d", 0, 0.5, 0.25], ["P", "2b", 0, 0, 0.5], ["S", "8i", 0.2147, 0.2147, 0.393]], "relaxed_in": "r²SCAN", "starting_structure": "a calculated one from the Open Quantum Materials Database"}, "values": {"host_band_gap_eV": 3.38, "stable_charges": null, "transition_levels": [{"charges": "+2/+1", "above_valence_band_eV": 0.61, "below_conduction_band_eV": 2.77}, {"charges": "+1/0", "above_valence_band_eV": 0.85, "below_conduction_band_eV": 2.53}]}, "ground_state": {"method": "r²SCAN", "program": "our DFT code", "energy_above_hull_meV_per_atom": 22, "magnetic_order": "none"}, "notes_on_the_results": {"notes": ["VASP then ran DD-RSH-CAM on three of the defect's structures and on the perfect cell, with the atoms held. Those are the states that were stable in r²SCAN or might become so, and the hybrid hasn't tested any other charge. The valence-band top is the perfect cell's highest level, moved by r²SCAN's step from its k-point to the true top, and the gap of 3.4 eV is DD-RSH-CAM's by our DFT code. DD-RSH-CAM's share of exact exchange falls from 100% at short range to 18% at long range, which is the inverse of the crystal's electronic permittivity, and is half way between at 0.4 Å.", "The study in r²SCAN has these doubts. A separate search, for the crystal's doping limits, found this defect lower, with a formation energy at the valence-band top of 3.52 eV at a charge of −1 and 6.05 eV at −2. So which charges are stable isn't settled, nor is any level or energy that this undercuts. The hybrid ran only on its structures, so a level beside a charge of −1 and −2 isn't settled here either.", "As the Fermi level rises through the gap, the defect's charge seems to go from +2 to +1, then 0. (+2/+1) lies 0.61 eV above the valence-band top and 2.77 eV below the conduction-band bottom. (+1/0) lies 0.85 eV above the valence-band top and 2.53 eV below the conduction-band bottom. No negative state was found to be stable in the gap.", "Counting from the valence-band top, the study from r²SCAN's energies, in HSE06's gap of 2.8 eV, has (+2/+1) at 0.29 eV; (+1/0) at 0.57 eV. That puts (+2/+1) 2.48 eV and (+1/0) 2.19 eV below HSE06's conduction-band bottom.", "At a charge of +2, its nearest P (at first 2.06 Å away) moves about 0.65 Å outwards. At a charge of +1, with one unpaired electron and 79% of the atoms' spin on one P and three S, its nearest P (at first 2.06 Å away) moves about 0.15 Å outwards. At a charge of 0, its nearest P (at first 2.06 Å away) moves about 0.2 Å inwards.", "No run was made at a negative charge, since the search stops where PBEsol shows no level of the defect's own for more electrons, so such a state isn't ruled out."]}, "run_times": {"this_property": ["Our DFT code, r²SCAN DFPT permittivity and Born charges with their ground state (8 atoms, 5×5×5 k-mesh, further k-points of its own for the field's response): 13 s on 16 vCPUs (Intel Xeon).", "Our DFT code, RPA@r²SCAN dielectric matrix at one q-point with its ground state (8 atoms, 4 k-points, 710 empty bands, 150 eV screening cutoff): 8 s on 16 vCPUs (Intel Xeon).", "Our DFT code, DD-RSH-CAM single point (8 atoms, 75 k-points): 25 s on 16 vCPUs (Intel Xeon).", "Our DFT code, DD-RSH-CAM's screened stand-in single point with band energies (8 atoms, 75 k-points, bands at 3 k-points): 30 s on 16 vCPUs (AMD EPYC).", "Our DFT code, r²SCAN single point (8 atoms, 75 k-points): 4 s on 4 vCPUs (AMD EPYC).", "Our DFT code, HSE06 single point with band energies (8 atoms, 75 k-points, bands at 3 k-points): 31 s on 16 vCPUs (AMD EPYC).", "Our DFT code, r²SCAN single point with band energies (8 atoms, 5×5×5 k-mesh, bands at 4 k-points): 5 s on 4 vCPUs (AMD EPYC).", "Our DFT code, r²SCAN DFPT Γ-point phonons, permittivity and Born charges with their ground state (8 atoms, 5×5×5 k-mesh, further k-points of its own for the field's response): 17 s on 16 vCPUs (AMD EPYC).", "pydefect, finite-size charge corrections, 8 runs: 2 to 3 s each on 4 vCPUs (AMD EPYC), summing to 21 s.", "Its runs, timed or not, include those on the perfect crystal, and the semilocal search for the defect's structures."]}}